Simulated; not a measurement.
{"formula": "C14H8Li2O4", "space_group": "P2_1/c", "property": "orbital make-up of the electronic states", "method": {"name": "r²SCAN+rVV10, with Löwdin's projections of the states", "program": "our DFT code", "known_error": "In our tests on 61 crystals, our DFT code and VASP agreed within 0.05 eV on a centre and 1 point on a share nine times in ten, but another choice of orbitals often changes a share by 10 to 60% of itself, and typically moves a centre by 0.1 eV, or by 0.3 for an early metal's d and 0.7 for a metal's p."}, "notes": ["Our DFT code projects the states on free atoms' orbitals, made orthogonal by Löwdin's method, and our own script averages over energy, so counts and shares are approximate.", "A shell's centre is the mean energy of the middle 80% of its filled states, over all its element's atoms, and its marks are the means around their 10% and 90% points. Its count includes its share of the bonds, so a formally empty shell has one too.", "What a shell has below the lowest energy that is counted, as in the 2s bands of N, O and F, is left out, so its count can be short.", "Energies are from the valence-band top, and states are counted down to −12 eV. A shell may have gaps between its marks, so its centre is a mean and needn't be a level. Weight in a distant band can pull a mark far out, and the centre too.", "The shares of the highest filled and the lowest empty state are means over any states that are degenerate with them. Those within 0.3 eV can differ, since a flatter band nearby can outweigh that state.", "The rest of the states lies in shells that aren't named, such as most elements' outer s, or in no orbital, as between the atoms. Most metals' empty p shells aren't projected on, so their neighbours' counts and shares take in part of that weight.", "The remaining notes are on the crystal's structure and ground state.", "The gap in r²SCAN+rVV10 is typically 20 to 30% too narrow, by our tests."], "structure": {"cell": {"a": 12.675, "b": 5.183, "c": 8.044, "beta": 98.77}, "sites": [["Li", "4e", 0.0103, 0.1095, 0.1515], ["H", "4e", 0.2284, 0.5936, 0.4264], ["H", "4e", 0.2566, 0.2007, 0.2049], ["H", "4e", 0.411, 0.6374, 0.3712], ["H", "4e", 0.4411, 0.1575, 0.1579], ["C", "4e", 0.1209, 0.6071, 0.1117], ["C", "4e", 0.2295, 0.5571, 0.0682], ["C", "4e", 0.2751, 0.74, 0.9737], ["C", "4e", 0.2908, 0.1549, 0.6312], ["C", "4e", 0.3794, 0.7152, 0.9451], ["C", "4e", 0.3959, 0.1774, 0.6043], ["C", "4e", 0.4435, 0.5089, 0.0124], ["O", "4e", 0.0782, 0.6788, 0.5666], ["O", "4e", 0.0785, 0.0571, 0.6971]], "relaxed_in": "r²SCAN+rVV10", "starting_structure": "a measured one from the Crystallography Open Database"}, "values": {"filled_shells": {"H 1s": {"electrons_per_atom": 0.7, "centre_eV": -5.45, "lower_mark_eV": -9.5, "upper_mark_eV": -2.6}, "C 2p": {"electrons_per_atom": 2.7, "centre_eV": -4.51, "lower_mark_eV": -9.3, "upper_mark_eV": -0.7}, "O 2p": {"electrons_per_atom": 4.8, "centre_eV": -3.01, "lower_mark_eV": -6.8, "upper_mark_eV": -0.7}}, "shares_within_0.3_eV_of_the_valence_band_top_percent": {"C 2p": 91, "O 2p": 8, "the rest": 1}, "shares_within_0.3_eV_of_the_conduction_band_bottom_percent": {"C 2p": 84, "O 2p": 12, "the rest": 4}, "shares_of_the_highest_filled_state_percent": {"C 2p": 90, "O 2p": 9, "the rest": 1}, "shares_of_the_lowest_empty_state_percent": {"C 2p": 85, "O 2p": 11, "the rest": 4}}, "ground_state": {"method": "r²SCAN+rVV10", "program": "our DFT code", "energy_above_hull_meV_per_atom": 144, "magnetic_order": "none"}, "run_times": {"this_property": ["Our DFT code, r²SCAN+rVV10 single point with density of states (56 atoms, 60 k-points, 385-point k-mesh for the density of states): 86 s on 16 vCPUs (AMD EPYC)."]}}